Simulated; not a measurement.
{"formula": "Sc2HfRh3", "space_group": "P4/mmm", "property": "plasma frequency and Fermi velocity", "method": {"name": "r²SCAN", "program": "The DFT code and BoltzTraP2 26.3.1", "known_error": "In our tests on 28 metals, its plasma frequencies missed the measured ones by 13% in the median and were mostly too high, most of all in the magnets Fe and FeSn, at 1.7 and 2.6 times the measured."}, "notes": ["BoltzTraP2 interpolated the bands from 480 irreducible k-points. The sums over the Fermi surface are at 300 K, without spin–orbit coupling. The plasma frequency is Drude's, unscreened. All electrons are taken to have one mean free path λ, which isn't calculated. Correlations that make electrons heavier are left out."], "values": {"plasma_frequency_eV": 5.09, "rms_fermi_velocity_1e5_m_per_s": 4.95, "resistivity_times_mean_free_path_1e-16_ohm_m2": 10.4, "lowest_plasma_frequency_eV": 5.05, "highest_plasma_frequency_eV": 5.16, "resistivity_times_mean_free_path_along_best_axis_1e-16_ohm_m2": 10.1, "resistivity_times_mean_free_path_along_worst_axis_1e-16_ohm_m2": 10.6}, "structure": {"cell": {"a": 3.234, "c": 9.684}, "sites": [["Sc", "2g", 0, 0, 0.3367], ["Hf", "1a", 0, 0, 0], ["Rh", "1d", 0.5, 0.5, 0.5], ["Rh", "2h", 0.5, 0.5, 0.1621]], "relaxed_in": "r²SCAN", "starting_structure": "a calculated one from the Alexandria database"}, "ground_state": {"method": "r²SCAN", "program": "dft", "energy_above_hull_meV_per_atom": 11, "magnetic_order": "none"}, "notes_on_the_results": {"notes": ["The plasma frequency is 5.05 eV in the ab plane and 5.16 along c, with a root mean square of 5.09. On their own k-mesh, these sums have 0.68 states per eV and atom at the Fermi level.", "The resistivity times λ is 10.6 × 10⁻¹⁶ Ω m² in the ab plane and 10.1 along c, with a harmonic mean of 10.4."]}, "run_times": {"this_property": ["r²SCAN single point with band energies, 4 runs (6 atoms, 432 k-points): from 12 s (bands at 84 k-points) to 28 s (bands at 320 k-points) on 4 vCPUs (AMD EPYC), summing to 78 s.", "r²SCAN single point with band energies (6 atoms, 432 k-points, bands at 480 k-points): 11 s on 16 vCPUs (AMD EPYC).", "BoltzTraP2, band interpolation and Boltzmann transport, 3 runs (6 atoms, 7 bands): from 10 s (84 irreducible k-points) to 11 s (480 irreducible k-points) on 4 vCPUs (AMD EPYC), summing to 31 s.", "Together these used 10 vCPU-minutes."]}}